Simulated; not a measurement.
{"formula": "LaNi9Si3", "space_group": "C2/m", "property": "Bader charges", "method": {"name": "r²SCAN, with Bader's analysis of the density", "program": "our DFT code", "known_error": "In our tests on over 100 crystals, our DFT code's and VASP's mean charges of an element differed by 0.01 e in the median, and by about 0.3 e at most, in perchlorates, where our DFT code's match a calculation with all the electrons."}, "notes": ["Sites are numbered by element in the order of the structure's list, and are given only where an element's atoms differ by 0.05 e or more.", "A Bader charge is not an oxidation state: in a salt it's usually smaller, and in an alloy it also counts how the atoms share the space.", "Our own script averages the atoms' charges, and gives any maximum of the density on a bond between two like atoms of a non-metal or metalloid to those atoms.", "Electrons between the atoms, as in an electride, count as an atom's unless the density has a maximum there."], "structure": {"cell": {"a": 4.787, "b": 11.734, "c": 6.023, "beta": 110.3}, "sites": [["La", "2a", 0, 0, 0], ["Ni", "2c", 0, 0, 0.5], ["Ni", "8j", 0.1037, 0.3822, 0.2322], ["Ni", "8j", 0.1503, 0.1789, 0.344], ["Si", "2d", 0, 0.5, 0.5], ["Si", "4e", 0.25, 0.25, 0]], "relaxed_in": "r²SCAN", "starting_structure": "a calculated one from the Alexandria database"}, "values": {"mean_charges_e": {"La": 1.45, "Ni": -0.23, "Si": 0.19}, "charges_of_unlike_sites_e": {"Ni1": -0.28, "Ni2": -0.33, "Ni3": -0.11}, "mean_basin_volumes_Å3": {"La": 17.7, "Ni": 11.8, "Si": 11.6}}, "ground_state": {"method": "r²SCAN", "program": "our DFT code", "energy_above_hull_meV_per_atom": 102, "magnetic_order": "none"}, "run_times": {"this_property": ["Our DFT code, r²SCAN single point with Bader charges (13 atoms, 640 k-points): 53 s on 16 vCPUs (Intel Xeon)."]}}